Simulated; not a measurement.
{"formula": "Cu2ZnSi0.875Sn0.125S4", "space_group": "Pmn2_1", "property": "random alloy", "of": {"alloy": "Cu2ZnSi1-xSnxS4", "x": 0.125}, "method": {"name": "r²SCAN on a special quasirandom cell of 128 atoms, at 0 K and without the entropy of mixing; the gap is HSE06's without spin–orbit coupling, self-consistent on one k-point, plus what a dense mesh adds in the end members, and with degenerate band edges averaged", "program": "The DFT code, and icet 4.0 for the arrangement", "known_error": "In our tests on 80 compounds of Cu or Ag, HSE06 missed the measured gap by 0.35 eV on average, and was usually too narrow."}, "notes": ["A point with no name holds a band edge of an end member, and in the alloy may lie on a valley's slope.", "In our tests two codes' mixing energies differed by up to 1.3 meV per atom, which here would be 0.10 eV in the interaction parameter.", "The cell holds only 2 Sn atoms, so it is a rough stand-in for a random alloy, above all for the bowing.", "The distances are means over each shared site's 4 nearest atoms.", "The formation energy is relative to fcc Cu, hcp Zn, diamond Si, grey Sn and orthorhombic S₈.", "Coordinates of k are in the reciprocal axes of the conventional cell."], "structure": {"cell": {"a": 7.35, "b": 6.435, "c": 6.14}, "sites": [["Cu", "4b", 0.2485, 0.1712, 0], ["Zn", "2a", 0, 0.3466, 0.4912], [{"Si": 0.875, "Sn": 0.125}, "2a", 0, 0.6691, 0.9903], ["S", "2a", 0, 0.3503, 0.8728], ["S", "2a", 0, 0.6793, 0.3455], ["S", "4b", 0.2395, 0.8351, 0.8701]], "relaxed_in": "r²SCAN", "starting_structure": "one between the relaxed Cu2ZnSiS4 and Cu2ZnSnS4, both begun in the structure of Cu2ZnSiS4, which is a measured one from the Crystallography Open Database"}, "values": {"band_gap_eV": 2.29, "band_gap_with_spin_orbit_eV": 2.29, "gap_type": "direct", "valence_top_at": "Γ", "conduction_bottom_at": "Γ", "gaps_to_the_conduction_edge_at_other_points_eV": {"near k = (0, 0, 0.4)": 2.89}, "bowing_at_this_x_eV": 1.81, "end_members_gaps_in_this_structure_eV": {"Cu2ZnSiS4": 2.67, "Cu2ZnSnS4": 1.22}, "mixing_energy_meV_per_atom": 3.6, "interaction_parameter_eV_per_shared_site": 0.262, "formation_energy_eV_per_atom": -0.66, "density_g_per_cm3": 4.12, "volume_Å3_per_atom": 18.15, "volume_above_vegards_law_percent": 0.0, "mean_nearest_neighbour_distances_Å": {"Si–S": 2.15, "Sn–S": 2.4}}, "ground_state": {"method": "r²SCAN", "program": "dft", "energy_above_hull_meV_per_atom": 7}, "notes_on_the_results": {"notes": ["Among measured and predicted phases the hull is of Cu2ZnSiS4 (Pc), Cu3SnS4 (I-42m), ZnS (F-43m) and SnS (Pnma), and lies 3 meV per atom below the end members in this structure, from which the mixing energy is taken.", "The structure is the supercell's average, in Cu2ZnSiS4's symmetry, and the atoms lie up to 0.24 Å from its sites. A learned potential took the relaxation's first steps, and DFT finished it."]}, "run_times": {"this_property": ["r²SCAN single point, 2 runs (16 atoms): 17 s (150 k-points) and 30 s (36 k-points, spin-polarised) on 4 vCPUs (AMD EPYC).", "r²SCAN relaxation (16 atoms, 36 k-points, 4 steps): 11 s on 4 vCPUs (AMD EPYC).", "r²SCAN single point with band energies (16 atoms, 36 k-points, bands at 72 k-points): 8 s on 16 vCPUs (AMD EPYC).", "r²SCAN single point with band energies (16 atoms, 36 k-points, bands at 4 k-points): 16 s on 4 vCPUs (AMD EPYC).", "The learned potential PET-MAD, first guess at the structure, which DFT may not use (16 atoms): 13 s on 4 vCPUs (AMD EPYC).", "r²SCAN single point, 9 runs (16 atoms): from 14 s (36 k-points, light settings) to 32 s (64 k-points) on 4 vCPUs (AMD EPYC), summing to 3.6 min.", "r²SCAN relaxation, 2 runs: 22 s (16 atoms, 72 k-points, 5 steps) and 2.0 min (128 atoms, 2×2×2 k-mesh, 4 steps) on 16 vCPUs.", "r²SCAN relaxation, 2 runs (16 atoms): 17 s (36 k-points, 2 steps) and 19 s (24 k-points, 5 steps) on 4 vCPUs (AMD EPYC).", "r²SCAN single point with band energies, 2 runs: 24 s (16 atoms, 72 k-points, bands at 95 k-points) and 33 s (128 atoms, 1 k-point, bands at 2 k-points) on 16 vCPUs.", "r²SCAN single point with band energies, 3 runs (16 atoms): from 11 s (8 k-points, bands at 2 k-points) to 19 s (72 k-points, bands at 4 k-points) on 4 vCPUs (AMD EPYC), summing to 42 s.", "The learned potential PET-MAD, relaxations of the shaken end members, with the choice of their supercell (128 atoms): 70 s on 4 vCPUs (AMD EPYC).", "HSE06 single point with band energies, 4 runs (16 atoms, bands at 2 k-points): from 28 s (8 k-points) to 39 s (54 k-points) on 16 vCPUs (AMD EPYC), summing to 2.2 min.", "icet and the learned potential PET-MAD, search for a special quasirandom structure, and its relaxation to start DFT from (128 atoms): 45 s on 4 vCPUs (AMD EPYC).", "r²SCAN+SOC single point with band energies, 2 runs (16 atoms, 8 k-points, bands at 2 k-points): 30 to 37 s each on 4 vCPUs (AMD EPYC).", "HSE06 single point with unfolded bands (128 atoms, 1 k-point, bands at 2 k-points): 27 min on 32 vCPUs (AMD EPYC).", "Together these used 17 vCPU-hours.", "Its runs, timed or not, include those on its pure end members."]}}